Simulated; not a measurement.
{"formula": "Ca3Mn2V3O12", "space_group": "Ia-3d", "property": "magnetic ground state among collinear orders", "method": {"name": "r²SCAN+U (U = 1.7 eV on Mn and 1 eV on V)", "program": "dft", "known_error": "On oxides and halides with a U in our tests, it told rightly whether a magnet has a net moment or is an antiferromagnet in 158 of 184, missed measured ordered moments by 0.3 μB on average, and gave an order to 10 of 11 that really have none. Its competing phases and elements may have used any of our builds. Put on one zero, their energies agreed within 0.13 meV per atom in nine of ten, but about one magnetic run in fifty ended in another state."}, "notes": ["The moments are spins alone, and a site's is that within a sphere whose radius is about 0.4 of its atom's shortest bond.", "The polarisation is averaged over about 0.1 eV."], "caution": "Some of these results are doubtful; see the notes after them.", "structure": {"cell": {"a": 12.525}, "sites": [["Ca", "24c", 0.125, 0, 0.25], ["Mn", "16a", 0, 0, 0], ["V", "24d", 0.375, 0, 0.25], ["O", "96h", 0.0359, 0.0549, 0.6574]], "relaxed_in": "r²SCAN+U (U = 1.7 eV on Mn and 1 eV on V)", "starting_structure": "a guess, made by putting other elements into another crystal's structure, and relaxing or resizing it with learned potentials"}, "values": {"magnetic_order": "ferromagnetic", "kind_of_order_is_decided_in_this_method": false, "net_moment_μB_per_formula_unit": 11.0, "magnetisation_T": 0.52, "site_moments_μB": {"Mn": 4.12, "V": 0.43}, "spin_polarisation_at_fermi_level_percent": 100, "whole_band_gap_of_the_insulating_spin_eV": 4.39, "list_of_orders": [{"order": "parallel spins", "energy_meV_per_magnetic_atom": 0}, {"order": "spins opposed in 1/4 of the Mn–V pairs at 3.50 Å, half of the V–V pairs at 3.84 Å and 5/8 of the Mn–Mn pairs at 5.42 Å", "energy_meV_per_magnetic_atom": 16.7}, {"order": "spins opposed in half of the Mn–V pairs at 3.50 Å, none of the V–V pairs at 3.84 Å and all of the Mn–Mn pairs at 5.42 Å (0.3 μB on V)", "energy_meV_per_magnetic_atom": 22}, {"order": "Mn opposed to V (spins opposed in all of the Mn–V pairs at 3.50 Å, none of the V–V pairs at 3.84 Å and none of the Mn–Mn pairs at 5.42 Å) (0.2 μB on V)", "energy_meV_per_magnetic_atom": 43}]}, "ground_state": {"method": "r²SCAN+U", "program": "dft", "energy_above_hull_meV_per_atom": 0}, "notes_on_the_results": {"notes": ["By their coarse meshes of k-points, the list's energies can be several meV off.", "The magnetic order is undecided, since a search that included doubled cells couldn't be completed, and an order in one may lie lower. The values are for the lowest order that was found without doubling the cell.", "This is the lowest state found from 19 collinear starts (one more did not converge). The list's distances and energies, per Mn or V atom, are from rougher runs with fewer k-points, on the structure relaxed from parallel spins. With the two compared states relaxed and with the full k-points, the best other state lies 16.1 meV per Mn or V atom higher. The list leaves out further states, from +24 up.", "The V ions lie on a symmetry axis and, by a rough count from the net moment, may have their d level partly filled. Uniform strains that split it led to no clearly lower state, but no run started from a Jahn–Teller distortion that alternates from ion to ion. So r²SCAN+U could have missed a gap that needs such a distortion, or an order of the orbitals or charges.", "The electrons with a U may settle in several states, and this is the lowest that a search found in this cell.", "The ground state's Fermi level lies about 0.2 eV above a gap of about 1.2 eV, with 4 electrons between them for every 80 atoms. It is a half-metal, with its gap in the minority spin.", "The crystal comes out as a metal with its U, which suits insulators: a U favours moments, and an order of charges or orbitals that would open a gap can be missed."]}}